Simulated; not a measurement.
{"formula": "Na2Pa2PuSe6", "space_group": "C2/m", "property": "band gap", "method": {"name": "HSE06, without phonons or spin–orbit coupling", "program": "dft", "known_error": "We have no test on such magnets, and in our tests on four magnetic dioxides of actinides HSE06 missed the measured gap by 0.3 eV on average."}, "notes": ["The least direct gap is taken within one spin.", "HSE06 with spin–orbit coupling isn't set up here for magnets.", "Spin–orbit coupling, which is left out, splits a partly filled f shell, and may change this gap markedly.", "Coordinates of k are in the reciprocal axes of the conventional cell.", "The remaining notes are on the crystal's structure and ground state.", "Few compounds of Pa have been made, so a missing competing phase is likelier than usual.", "A partly filled 5f shell has several states in r²SCAN, and a calculation can end in one that is up to 0.1 eV per atom above the lowest, with another gap and another ranking of the magnetic orders.", "The ground state's moments on protactinium and plutonium are the spins alone, without the orbital moments that spin–orbit coupling brings. The real moments on protactinium and plutonium, and their order, may be quite different, or they may vanish.", "r²SCAN puts the filled 5f levels of protactinium and plutonium too high and the empty ones too low, which can close a gap, and then makes its magnetic order unreliable.", "r²SCAN+rVV10 can give a metal moments that are too large, or that the real one lacks, and can choose the wrong order."], "caution": "The crystal's structure or ground state is in some doubt; see the notes after the results.", "structure": {"cell": {"a": 7.275, "b": 12.666, "c": 7.223, "beta": 109.38}, "sites": [["Na", "4g", 0, 0.1652, 0], ["Pa", "4h", 0, 0.3356, 0.5], ["Pu", "2c", 0, 0, 0.5], ["Se", "4i", 0.261, 0, 0.2618], ["Se", "8j", 0.2458, 0.1722, 0.7335]], "relaxed_in": "r²SCAN+rVV10", "starting_structure": "a calculated one from the Alexandria database"}, "values": {"band_gap_eV": 0.34, "gap_type": "indirect", "valence_top_at": "zone-boundary point k = (0.5, 0.5, 0)", "conduction_bottom_at": "zone-boundary point k = (0, 1, 0)", "least_direct_gap_eV": 0.42, "least_direct_gap_at": "zone-boundary point k = (0, 1, 0)", "band_gap_with_spin_orbit_eV": null}, "ground_state": {"method": "r²SCAN+rVV10", "program": "dft", "energy_above_hull_meV_per_atom": 58, "band_gap_eV": 0.0, "band_gap_with_spin_orbit_eV": 0.0, "magnetic_order": "ferromagnetic", "kind_of_order_is_decided_in_this_method": false}, "notes_on_the_results": {"notes": ["Both edges belong to the majority spin.", "The remaining notes are on the crystal's structure and ground state.", "The magnetic order is undecided, since the lowest states are too close to rank with confidence.", "The magnetic order is in doubt, since the runs that ranked the orders may have filled the orbitals differently.", "Spin–orbit coupling takes the ground state's density of states at the Fermi level from 0.37 to 0.53 per eV per atom. So large a change may come from a sharp peak, and is then unreliable."]}, "run_times": {"this_property": ["HSE06 single point with band energies, 2 runs (11 atoms, 60 k-points, spin-polarised): 57 min (bands at 7 k-points) and 63 min (bands at 5 k-points) on 16 vCPUs (Intel Xeon).", "HSE06 single point with band energies (11 atoms, 60 k-points, bands at 7 k-points, spin-polarised): 12 min on 32 vCPUs (Intel Xeon).", "PBEsol+U single point, 2 runs (11 atoms, 8 k-points, spin-polarised): 30 s to 3.4 min each on 4 vCPUs (Intel Xeon).", "PBEsol+U search for the lowest filling of the orbitals (11 atoms, 8 k-points, spin-polarised, light settings): 1.9 min on 4 vCPUs (Intel Xeon).", "Together these used 39 vCPU-hours."]}}